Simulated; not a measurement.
{"formula": "SrAu2Ge2", "space_group": "I4/mmm", "property": "surface energy and work function", "of": {"face": "(0 0 1)", "termination": "half a plane of Sr, with Ge at 1.25 Å beneath it as cut"}, "method": {"name": "r²SCAN on a slab", "program": "dft", "known_error": "In our r²SCAN tests, work functions were 0.2 eV too low on average and up to 0.7 (37 faces of 16 crystals), and five elements' mean surface energies within 21% of measurement; compounds' are untested."}, "notes": ["The surface stress is rough: in our test on one face of a metal, it went from 0.8 to 1.9 N/m with the mesh and the thickness.", "The cut leaves half of one plane on each side, and a face that ends in a whole plane can have very different values.", "The cut breaks 19.3 Sr–Au (3.45 Å), 19.3 Sr–Ge (3.45 Å) and 4.8 Ge–Ge (2.51 Å) bonds per nm², for the two new faces together.", "The slab is bare and stoichiometric. A learned potential (PET-OMat) chose its cut and starting positions, from which r²SCAN relaxed it. A reconstruction may have been missed, and no other thickness was tried.", "The values leave out spin–orbit coupling."], "structure": {"cell": {"a": 4.549, "c": 10.365}, "sites": [["Sr", "2a", 0, 0, 0], ["Au", "4d", 0, 0.5, 0.25], ["Ge", "4e", 0, 0, 0.3789]], "relaxed_in": "r²SCAN", "starting_structure": "a measured one from the Crystallography Open Database", "slab": {"atoms": 30, "thickness_A": 15.5, "surface_cell": {"a": 6.43, "b": 6.43, "gamma": 90.0}}}, "values": {"surface_energy_J_per_m2": 0.98, "work_function_eV": 2.26, "tensile_surface_stress_averaged_over_directions_N_per_m": 0.1, "outer_atoms_move_out_from_slab_middle_A": {"Sr": -0.42}}, "ground_state": {"method": "r²SCAN", "program": "dft", "energy_above_hull_meV_per_atom": 0, "magnetic_order": "none"}, "notes_on_the_results": {"notes": ["Another cut of this face gives 1.01 J/m², as the mean of its two sides.", "Another cut of this face gives 0.89 J/m²."]}, "run_times": {"this_property": ["The learned potential PET-OMat, first guess at the structure, which DFT may not use (5 atoms): 10 s on 4 vCPUs (AMD EPYC).", "The learned potential PET-OMat, screening and relaxations of candidate slabs, 3 runs (at most 112 atoms): from 36 s (1 face) to 3.9 min (13 faces) on 16 vCPUs, summing to 5.2 min.", "r²SCAN relaxation in a fixed cell, 6 runs (cell with vacuum): from 24 s (15 atoms, 64 k-points, 5 steps) to 2.0 min (30 atoms, 64 k-points, 8 steps) on 16 vCPUs (AMD EPYC), summing to 7.5 min.", "r²SCAN single point, 7 runs: from 26 s (10 atoms, 960 k-points) to 93 s (30 atoms, 84 k-points, cell with vacuum) on 16 vCPUs, summing to 6.6 min.", "r²SCAN single point, 4 runs: from 43 s (5 atoms, 1,872 k-points) to 84 s (5 atoms, 2,016 k-points) on 4 vCPUs (AMD EPYC), summing to 4.0 min.", "Together these used 5.4 vCPU-hours.", "These runs were for 6 cuts of its faces together."]}}